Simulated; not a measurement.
{"formula": "Mn5(SO3)2(SO4)(OH)4·2H2O", "space_group": "P2_1/m", "property": "effective masses", "method": {"name": "r²SCAN+U without spin–orbit coupling or phonons, as the bare bands' conductivity masses, averaged over each edge's carriers at 300 K", "program": "The DFT code and BoltzTraP2 26.3.1"}, "notes": ["A carrier's mass is the harmonic mean over directions.", "The distance to the next band is the least at one k-point, among the states within 0.1 eV of the edge.", "A density-of-states mass is that of one band with both spins which would hold as many carriers.", "The moments are held in their order, which a real crystal may have lost at 300 K. Another order, even of nearly the same energy, can halve or double a heavy mass.", "These masses can depend strongly on the U, and with the same U two codes differed by a quarter in one of our tests. Real carriers in such a crystal may hop as small polarons, which are left out.", "Coordinates of k are in the reciprocal axes of the conventional cell.", "The remaining notes are on the crystal's structure and ground state.", "In our tests on oxides of divalent Mn or Ni, the gap in r²SCAN with a U was mostly too narrow, by up to 1.8 eV.", "r²SCAN+U can choose the wrong magnetic order, or give one to a crystal that really has none."], "caution": "Some of these results are doubtful; see the notes after them.", "values": {"electron_mass_mₑ": 0.85, "electron_masses_by_direction_mₑ": {"at 3° from the normal to the ab plane": 0.79, "at 3° from a": 0.89, "along b": 0.9}, "electron_density_of_states_mass_mₑ": 0.53, "effective_density_of_conduction_states_at_300_K_per_cm3": 9.6e+18, "conduction_bottom_at": "Γ", "distance_to_the_next_conduction_band_of_its_spin_eV": 0.56, "distance_to_the_conduction_bottom_of_the_other_spin_eV": 0.12, "hole_mass_mₑ": 25, "hole_masses_by_direction_mₑ": {"along c": 17, "along b": 24, "normal to the bc plane": 46}, "hole_density_of_states_mass_mₑ": 10, "effective_density_of_valence_states_at_300_K_per_cm3": 8.1e+20, "valence_top_at": "zone-boundary point k = (0, 0, 0.5)", "distance_to_the_next_valence_band_of_its_spin_eV": 0.0, "distance_to_the_valence_top_of_the_other_spin_eV": 0.28}, "structure": {"cell": {"a": 7.584, "b": 8.572, "c": 10.863, "beta": 101.24}, "sites": [["Mn", "2e", 0.0541, 0.25, 0.1098], ["Mn", "4f", 0.0558, 0.0496, 0.36], ["Mn", "4f", 0.3092, 0.0511, 0.8943], ["H", "2e", 0.3134, 0.25, 0.3389], ["H", "2e", 0.3785, 0.25, 0.0797], ["H", "4f", 0.0306, 0.5624, 0.1321], ["H", "4f", 0.4107, 0.5153, 0.3354], ["H", "4f", 0.374, 0.6209, 0.4472], ["S", "2e", 0.2362, 0.25, 0.6129], ["S", "2e", 0.648, 0.25, 0.3107], ["S", "2e", 0.669, 0.25, 0.8851], ["O", "2e", 0.1857, 0.25, 0.3049], ["O", "2e", 0.2519, 0.25, 0.7559], ["O", "2e", 0.2702, 0.25, 0.0156], ["O", "2e", 0.5706, 0.25, 0.4258], ["O", "2e", 0.8477, 0.25, 0.3424], ["O", "2e", 0.8734, 0.25, 0.9306], ["O", "4f", 0.0375, 0.5232, 0.841], ["O", "4f", 0.1156, 0.108, 0.5672], ["O", "4f", 0.3178, 0.5571, 0.3757], ["O", "4f", 0.3983, 0.6079, 0.0495], ["O", "4f", 0.4155, 0.6078, 0.7622]], "relaxed_in": "r²SCAN+U (U = 1.7 eV on Mn)", "starting_structure": "a measured one from the Crystallography Open Database"}, "ground_state": {"method": "r²SCAN+U", "program": "dft", "energy_above_hull_meV_per_atom": 31, "magnetic_order": "ferrimagnetic", "kind_of_order_is_decided_in_this_method": false}, "notes_on_the_results": {"notes": ["HSE06 puts the valence top near k = (0.5, 0.21, −0.5), so the holes' masses may differ from these.", "The remaining notes are on the crystal's structure and ground state.", "The magnetic order is undecided, since the lowest states are too close to rank with confidence."], "on_the_method": {"known_error": "We have no test on magnets or on bands as narrow as its holes', whose masses depend strongly on the functional and the U, and whose real carriers often hop as small polarons."}}, "run_times": {"this_property": ["r²SCAN+U single point with band energies, 8 runs (64 atoms, 72 k-points, spin-polarised): from 42 s (bands at 28 k-points) to 6.8 min (bands at 177 k-points) on 16 vCPUs, summing to 27 min.", "BoltzTraP2, band interpolation and Boltzmann transport (64 atoms, 10 bands, 306 irreducible k-points): 4 s on 4 vCPUs (AMD EPYC).", "Together these used 7.2 vCPU-hours."]}}